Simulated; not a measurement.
{"series": "Guests making the same hops into vacancies of amorphous Zr₄₁Si₁₁N₄₈: hop 2, between sites of Zr", "what_changes": "the guest", "about": "These values are gathered from the members' own records, and the series may have further members that aren't given here. A pair of members is compared in the methods that have both. The methods disagree on it if two put it in opposite orders, each by more than any stated margin, and it's otherwise too close to tell if one is within that margin. Signs are counted likewise. A percentage is null where the mean size is within the margin. Agreement between methods doesn't show that they're right.", "quantities": [{"quantity": "the energy of putting the guest on that site, against both elements, in eV", "methods_and_checks": ["Plane-wave PAW DFT, on paths that a learned potential proposed, in cells of 100 to 120 atoms that learned potentials quenched. The other methods are single points on them, and PBEsol's and RPBE's are scaled to their own volumes. This sort of host hasn't been checked. In metallic glasses, changes between guests in the main method's mean activation over the host's own atom missed those in measured activation energies of diffusion by 105% of their size. Sites differ, and one guest's barriers in one host scatter by a median 60% of their mean."], "members": [{"member": "Be", "r²SCAN": 2.15, "PBEsol": 2.45, "RPBE": 2.02}, {"member": "B", "note": "With no vacancy beside it, the guest slid 1.1 Å off the site.", "r²SCAN": 3.17, "PBEsol": 3.3, "RPBE": 2.83}, {"member": "Na", "r²SCAN": 2.88, "PBEsol": 3.49, "RPBE": 2.96}, {"member": "Mg", "r²SCAN": 1.46, "PBEsol": 1.8, "RPBE": 1.51}, {"member": "Al", "r²SCAN": 1.33, "PBEsol": 1.46, "RPBE": 1.36}, {"member": "Si", "r²SCAN": 2.6, "PBEsol": 2.44, "RPBE": 2.5}, {"member": "P", "r²SCAN": 4.54, "PBEsol": 4.45, "RPBE": 4.3}, {"member": "K", "r²SCAN": 4.84, "PBEsol": 5.39, "RPBE": 4.89}, {"member": "Ti", "r²SCAN": -0.06, "PBEsol": -0.1, "RPBE": -0.04}, {"member": "V", "r²SCAN": 1.1, "PBEsol": 1.22, "RPBE": 1.17}, {"member": "Cr"}, {"member": "Mn"}, {"member": "Fe"}, {"member": "Co"}, {"member": "Ni"}, {"member": "Cu", "r²SCAN": 3.52, "PBEsol": 3.83, "RPBE": 3.31}, {"member": "Zn", "r²SCAN": 3.35, "PBEsol": 3.59, "RPBE": 3.3}, {"member": "Ga", "r²SCAN": 3.44, "PBEsol": 3.48, "RPBE": 3.4}, {"member": "Ge", "r²SCAN": 4.82, "PBEsol": 4.53, "RPBE": 4.58}, {"member": "Y", "r²SCAN": 0.74, "PBEsol": 0.89, "RPBE": 0.74}, {"member": "Nb", "r²SCAN": 0.85, "PBEsol": 0.73, "RPBE": 0.75}, {"member": "Mo", "r²SCAN": 2.23, "PBEsol": 1.99, "RPBE": 2.01}, {"member": "Ru", "r²SCAN": 3.16, "PBEsol": 3.18, "RPBE": 2.99}, {"member": "Rh", "r²SCAN": 2.73, "PBEsol": 3.11, "RPBE": 2.6}, {"member": "Pd", "r²SCAN": 3.21, "PBEsol": 3.48, "RPBE": 3.0}, {"member": "Ag", "r²SCAN": 4.36, "PBEsol": 4.66, "RPBE": 4.15}, {"member": "In", "r²SCAN": 4.34, "PBEsol": 4.53, "RPBE": 4.43}, {"member": "Sn", "r²SCAN": 4.97, "PBEsol": 4.92, "RPBE": 4.87}, {"member": "Sb", "note": "With no vacancy beside it, the guest slid 1.0 Å off the site.", "r²SCAN": 5.2, "PBEsol": 5.38, "RPBE": 4.84}, {"member": "La", "r²SCAN": 2.12, "PBEsol": 2.47, "RPBE": 2.1}, {"member": "Hf", "r²SCAN": -0.17, "PBEsol": -0.11, "RPBE": -0.08}, {"member": "Ta", "r²SCAN": 0.74, "PBEsol": 0.58, "RPBE": 0.64}, {"member": "W", "r²SCAN": 2.43, "PBEsol": 2.08, "RPBE": 2.15}, {"member": "Re", "r²SCAN": 3.03, "PBEsol": 2.79, "RPBE": 2.81}, {"member": "Ir", "r²SCAN": 3.89, "PBEsol": 3.89, "RPBE": 3.68}, {"member": "Pt", "r²SCAN": 3.23, "PBEsol": 3.51, "RPBE": 3.04}, {"member": "Au", "note": "With no vacancy beside it, the guest slid 1.3 Å off the site.", "r²SCAN": 4.26, "PBEsol": 4.61, "RPBE": 4.0}, {"member": "Bi", "r²SCAN": 5.72, "PBEsol": 5.87, "RPBE": 5.37}]}, {"quantity": "the guest's binding to the vacancy, positive where they attract, in eV", "methods_and_checks": ["Plane-wave PAW DFT, on paths that a learned potential proposed, in cells of 100 to 120 atoms that learned potentials quenched. The other methods are single points on them, and PBEsol's and RPBE's are scaled to their own volumes. This sort of host hasn't been checked. In metallic glasses, changes between guests in the main method's mean activation over the host's own atom missed those in measured activation energies of diffusion by 105% of their size. Sites differ, and one guest's barriers in one host scatter by a median 60% of their mean."], "members": [{"member": "Be", "note": "The guest's places with and without the vacancy are 1.4 Å apart, so the difference between two sites might count as binding."}, {"member": "B", "note": "Its record lists a doubt.", "r²SCAN": 0.05, "PBEsol": 0.15, "RPBE": 0.16}, {"member": "Na", "r²SCAN": -0.78, "PBEsol": -0.73, "RPBE": -0.49}, {"member": "Mg", "note": "Its record lists a doubt.", "r²SCAN": -0.61, "PBEsol": -0.59, "RPBE": -0.45}, {"member": "Al", "r²SCAN": -0.44, "PBEsol": -0.4, "RPBE": -0.32}, {"member": "Si", "r²SCAN": 0.01, "PBEsol": 0.05, "RPBE": 0.1}, {"member": "P", "note": "The guest's places with and without the vacancy are 1.9 Å apart, so the difference between two sites would count as binding."}, {"member": "K", "r²SCAN": -0.35, "PBEsol": -0.2, "RPBE": -0.14}, {"member": "Ti", "r²SCAN": -0.36, "PBEsol": -0.35, "RPBE": -0.33}, {"member": "V", "r²SCAN": -0.65, "PBEsol": -0.72, "RPBE": -0.6}, {"member": "Cr"}, {"member": "Mn"}, {"member": "Fe"}, {"member": "Co"}, {"member": "Ni"}, {"member": "Cu", "note": "Its record lists a doubt.", "r²SCAN": -0.75, "PBEsol": -0.86, "RPBE": -0.47}, {"member": "Zn", "note": "The guest's places with and without the vacancy are 1.1 Å apart, so the difference between two sites might count as binding."}, {"member": "Ga", "note": "Its record lists a doubt.", "r²SCAN": -0.27, "PBEsol": -0.33, "RPBE": -0.06}, {"member": "Ge", "note": "The guest's places with and without the vacancy are 1.2 Å apart, so the difference between two sites might count as binding."}, {"member": "Y", "r²SCAN": 0.26, "PBEsol": 0.25, "RPBE": 0.29}, {"member": "Nb", "r²SCAN": -0.34, "PBEsol": -0.3, "RPBE": -0.32}, {"member": "Mo", "r²SCAN": -0.77, "PBEsol": -0.62, "RPBE": -0.67}, {"member": "Ru", "note": "Its record lists a doubt.", "r²SCAN": -0.72, "PBEsol": -0.76, "RPBE": -0.57}, {"member": "Rh", "r²SCAN": -1.2, "PBEsol": -1.08, "RPBE": -0.89}, {"member": "Pd", "note": "Its record lists a doubt.", "r²SCAN": -1.1, "PBEsol": -0.95, "RPBE": -0.84}, {"member": "Ag", "note": "Its record lists a doubt.", "r²SCAN": -0.57, "PBEsol": -0.6, "RPBE": -0.31}, {"member": "In", "note": "Its record lists a doubt.", "r²SCAN": -0.09, "PBEsol": -0.05, "RPBE": 0.05}, {"member": "Sn", "note": "Its record lists a doubt.", "r²SCAN": 0.03, "PBEsol": 0.12, "RPBE": 0.11}, {"member": "Sb", "note": "Its record lists a doubt.", "r²SCAN": -0.87, "PBEsol": -0.25, "RPBE": -0.82}, {"member": "La", "r²SCAN": 0.33, "PBEsol": 0.56, "RPBE": 0.52}, {"member": "Hf", "r²SCAN": -0.01, "PBEsol": 0.02, "RPBE": 0.02}, {"member": "Ta", "r²SCAN": -0.18, "PBEsol": -0.17, "RPBE": -0.17}, {"member": "W", "r²SCAN": -0.46, "PBEsol": -0.36, "RPBE": -0.4}, {"member": "Re", "r²SCAN": -1.15, "PBEsol": -0.95, "RPBE": -0.96}, {"member": "Ir", "note": "The guest's places with and without the vacancy are 3.1 Å apart, so the difference between two sites would count as binding."}, {"member": "Pt", "note": "Its record lists a doubt.", "r²SCAN": -1.03, "PBEsol": -0.92, "RPBE": -0.8}, {"member": "Au", "note": "Its record lists a doubt.", "r²SCAN": -0.44, "PBEsol": -0.49, "RPBE": -0.19}, {"member": "Bi", "note": "Its record lists a doubt.", "r²SCAN": -0.5, "PBEsol": -0.15, "RPBE": -0.35}]}, {"quantity": "the hop's barrier, in eV", "methods_and_checks": ["Plane-wave PAW DFT, on paths that a learned potential proposed, in cells of 100 to 120 atoms that learned potentials quenched. The other methods are single points on them, and PBEsol's and RPBE's are scaled to their own volumes. This sort of host hasn't been checked. In metallic glasses, changes between guests in the main method's mean activation over the host's own atom missed those in measured activation energies of diffusion by 105% of their size. Sites differ, and one guest's barriers in one host scatter by a median 60% of their mean."], "members": [{"member": "Be", "note": "Its record lists a doubt.", "r²SCAN": 0.81, "PBEsol": 0.98, "RPBE": 0.69}, {"member": "B", "note": "Its record lists a doubt.", "r²SCAN": 1.25, "PBEsol": 1.43, "RPBE": 1.09}, {"member": "Na", "r²SCAN": 0.62, "PBEsol": 0.55, "RPBE": 0.51}, {"member": "Mg", "note": "Its record lists a doubt.", "r²SCAN": 1.11, "PBEsol": 1.27, "RPBE": 0.91}, {"member": "Al", "r²SCAN": 1.22, "PBEsol": 1.47, "RPBE": 1.02}, {"member": "Si", "r²SCAN": 1.23, "PBEsol": 1.41, "RPBE": 1.01}, {"member": "P", "note": "Its record lists a doubt.", "r²SCAN": 1.16, "RPBE": 1.17}, {"member": "K", "r²SCAN": 0.62, "PBEsol": 0.65, "RPBE": 0.45}, {"member": "Ti", "r²SCAN": 2.05, "PBEsol": 2.22, "RPBE": 1.73}, {"member": "V", "r²SCAN": 1.94, "PBEsol": 1.93, "RPBE": 1.52}, {"member": "Cr"}, {"member": "Mn"}, {"member": "Fe"}, {"member": "Co"}, {"member": "Ni"}, {"member": "Cu", "note": "From both sites the guest relaxed to within 1 Å of one place, so it makes no hop between them."}, {"member": "Zn", "note": "From both sites the guest relaxed to within 1 Å of one place, so it makes no hop between them."}, {"member": "Ga", "note": "Its record lists a doubt.", "r²SCAN": 0.5, "PBEsol": 0.64, "RPBE": 0.37}, {"member": "Ge", "r²SCAN": 1.24, "PBEsol": 1.22, "RPBE": 1.2}, {"member": "Y", "r²SCAN": 1.51, "PBEsol": 1.61, "RPBE": 1.31}, {"member": "Zr", "r²SCAN": 2.05, "PBEsol": 2.2, "RPBE": 1.78}, {"member": "Nb", "r²SCAN": 2.22, "PBEsol": 2.46, "RPBE": 1.93}, {"member": "Mo", "r²SCAN": 2.27, "PBEsol": 2.33, "RPBE": 1.97}, {"member": "Ru", "note": "Its record lists a doubt.", "r²SCAN": 2.59, "PBEsol": 2.53, "RPBE": 2.37}, {"member": "Rh", "r²SCAN": 2.2, "PBEsol": 2.09, "RPBE": 1.97}, {"member": "Pd", "note": "Its record lists a doubt.", "r²SCAN": 0.24, "PBEsol": 0.4, "RPBE": 0.12}, {"member": "Ag", "note": "Its record lists a doubt.", "r²SCAN": 0.11, "PBEsol": 0.09, "RPBE": 0.04}, {"member": "In", "note": "Its record lists a doubt.", "r²SCAN": 0.56, "PBEsol": 0.69, "RPBE": 0.35}, {"member": "Sn", "note": "Its record lists a doubt.", "r²SCAN": 1.33, "PBEsol": 1.39, "RPBE": 1.19}, {"member": "Sb", "note": "Its record lists a doubt.", "r²SCAN": 0.4, "PBEsol": 0.55, "RPBE": 0.28}, {"member": "La", "r²SCAN": 0.85, "PBEsol": 0.95, "RPBE": 0.76}, {"member": "Hf", "r²SCAN": 2.22, "PBEsol": 2.36, "RPBE": 1.91}, {"member": "Ta", "r²SCAN": 2.46, "PBEsol": 2.67, "RPBE": 2.14}, {"member": "W", "r²SCAN": 2.28, "PBEsol": 2.52, "RPBE": 1.98}, {"member": "Re", "r²SCAN": 2.44, "PBEsol": 2.54, "RPBE": 2.15}, {"member": "Ir", "note": "Its record lists a doubt.", "r²SCAN": 2.65, "PBEsol": 2.29, "RPBE": 2.11}, {"member": "Pt", "note": "Its record lists a doubt.", "r²SCAN": 0.23, "PBEsol": 0.58, "RPBE": 0.18}, {"member": "Au", "note": "Its record lists a doubt.", "r²SCAN": 0.12, "PBEsol": 0.07, "RPBE": 0.07}, {"member": "Bi", "note": "Its record lists a doubt.", "r²SCAN": 0.83, "PBEsol": 0.86, "RPBE": 0.7}]}, {"quantity": "the energy of forming the vacancy beside the guest and making the hop, over that for the host's own atom, in eV", "methods_and_checks": ["Plane-wave PAW DFT, on paths that a learned potential proposed, in cells of 100 to 120 atoms that learned potentials quenched. The other methods are single points on them, and PBEsol's and RPBE's are scaled to their own volumes. This sort of host hasn't been checked. In metallic glasses, changes between guests in the main method's mean activation over the host's own atom missed those in measured activation energies of diffusion by 105% of their size. Sites differ, and one guest's barriers in one host scatter by a median 60% of their mean."], "members": [{"member": "Be", "note": "The guest's places with and without the vacancy are 1.4 Å apart, so the difference between two sites might count as binding."}, {"member": "B", "note": "Its record lists a doubt.", "r²SCAN": -0.85, "PBEsol": -0.91, "RPBE": -0.85}, {"member": "Na", "r²SCAN": -0.66, "PBEsol": -0.92, "RPBE": -0.78}, {"member": "Mg", "note": "Its record lists a doubt.", "r²SCAN": -0.33, "PBEsol": -0.34, "RPBE": -0.42}, {"member": "Al", "r²SCAN": -0.39, "PBEsol": -0.32, "RPBE": -0.43}, {"member": "Si", "r²SCAN": -0.83, "PBEsol": -0.84, "RPBE": -0.87}, {"member": "P", "note": "The guest's places with and without the vacancy are 1.9 Å apart, so the difference between two sites would count as binding."}, {"member": "K", "r²SCAN": -1.08, "PBEsol": -1.35, "RPBE": -1.2}, {"member": "Ti", "r²SCAN": 0.36, "PBEsol": 0.38, "RPBE": 0.27}, {"member": "V", "r²SCAN": 0.54, "PBEsol": 0.46, "RPBE": 0.35}, {"member": "Cr"}, {"member": "Mn"}, {"member": "Fe"}, {"member": "Co"}, {"member": "Ni"}, {"member": "Cu", "note": "From both sites the guest relaxed to within 1 Å of one place, so it makes no hop between them."}, {"member": "Zn", "note": "From both sites the guest relaxed to within 1 Å of one place, so it makes no hop between them."}, {"member": "Ga", "note": "Its record lists a doubt.", "r²SCAN": -1.28, "PBEsol": -1.23, "RPBE": -1.34}, {"member": "Ge", "note": "The guest's places with and without the vacancy are 1.2 Å apart, so the difference between two sites might count as binding."}, {"member": "Y", "r²SCAN": -0.79, "PBEsol": -0.84, "RPBE": -0.76}, {"member": "Nb", "r²SCAN": 0.51, "PBEsol": 0.56, "RPBE": 0.47}, {"member": "Mo", "r²SCAN": 0.98, "PBEsol": 0.75, "RPBE": 0.86}, {"member": "Ru", "note": "Its record lists a doubt.", "r²SCAN": 1.26, "PBEsol": 1.09, "RPBE": 1.16}, {"member": "Rh", "r²SCAN": 1.35, "PBEsol": 0.98, "RPBE": 1.07}, {"member": "Pd", "note": "Its record lists a doubt.", "r²SCAN": -0.71, "PBEsol": -0.85, "RPBE": -0.81}, {"member": "Ag", "note": "Its record lists a doubt.", "r²SCAN": -1.37, "PBEsol": -1.52, "RPBE": -1.43}, {"member": "In", "note": "Its record lists a doubt.", "r²SCAN": -1.4, "PBEsol": -1.46, "RPBE": -1.48}, {"member": "Sn", "note": "Its record lists a doubt.", "r²SCAN": -0.74, "PBEsol": -0.93, "RPBE": -0.7}, {"member": "Sb", "note": "Its record lists a doubt.", "r²SCAN": -0.79, "PBEsol": -1.4, "RPBE": -0.68}, {"member": "La", "r²SCAN": -1.53, "PBEsol": -1.8, "RPBE": -1.54}, {"member": "Hf", "r²SCAN": 0.18, "PBEsol": 0.14, "RPBE": 0.11}, {"member": "Ta", "r²SCAN": 0.58, "PBEsol": 0.64, "RPBE": 0.53}, {"member": "W", "r²SCAN": 0.68, "PBEsol": 0.69, "RPBE": 0.6}, {"member": "Re", "r²SCAN": 1.55, "PBEsol": 1.29, "RPBE": 1.33}, {"member": "Ir", "note": "The guest's places with and without the vacancy are 3.1 Å apart, so the difference between two sites would count as binding."}, {"member": "Pt", "note": "Its record lists a doubt.", "r²SCAN": -0.8, "PBEsol": -0.7, "RPBE": -0.8}, {"member": "Au", "note": "Its record lists a doubt.", "r²SCAN": -1.49, "PBEsol": -1.64, "RPBE": -1.52}, {"member": "Bi", "note": "Its record lists a doubt.", "r²SCAN": -0.72, "PBEsol": -1.19, "RPBE": -0.72}]}]}